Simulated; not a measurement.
{"material": "amorphous Si₄₂B₃₇Al₂₁ oxynitride with 47% N", "family": "silicate glasses and oxynitrides", "design": {"base": "Si", "second": "Al", "second_percent": 21, "third": "B", "third_percent": 37, "fourth": null, "fourth_percent": 0, "nitrogen": 47}, "nominal_atomic_percent": {"Al": 8.81, "B": 15.52, "N": 27.29, "O": 30.77, "Si": 17.61}, "method": "One cell of this glass, which learned potentials quenched from the melt and DFT then relaxed. One cell's values scatter about the glass's. Springs kept the hot anions from pairing. So fast a quench leaves more disorder than a real glass has, and the composition may really crystallise or unmix. VASP then calculated the cells in r²SCAN+rVV10 at one k-point, without spin. A cell counts as relaxed if no force is over 0.15 eV/Å. A learned potential proposes how the ions follow a strain or a field, and directions in which it slides are pinned. That can leave one cell's modulus a fifth too high. The moduli are Voigt's averages, an upper bound. Neighbours are counted within 1.32 times the cation's usual distance to its three nearest anions, and their means are over the cations. The mean bond length averages each kind of bond's median. The formation energy is from the elements' crystals and molecules, whose runs had their own cutoff and k-meshes, with no correction. The electrons' responses are plain r²SCAN's. The spectrum is of independent electrons on a finer mesh, with the empty bands raised by HSE06's shift. Tauc's line is fitted where α is 30,000 to 200,000 per cm, and no gap is given where it ends well below the cells' lowest transitions. The index is at 633 nm, from ε∞ in a finite field, with that spectrum's dispersion.", "check_against_measurements": {"summary": "Against measurements on dense films and bulk glasses of oxides and oxynitrides, this method's mean error, and its root-mean-square error in a change, were: density 1% low and 5% (45 cases); Young's modulus 18% low and 21% (29 cases); index 1% high and 3% (34 cases); dielectric constant κ 3% low and 37% (76 cases); Tauc gap 13% low and 23% (31 cases, and 1 with no value). Over amorphous materials of all sorts, they were 1% high and 2% for 50 bond lengths, and 1% high and 13% for 53 coordination numbers. No formation energy or thermal conductivity was compared.", "properties": {"density": {"bar": "met", "least_change_taken_as_resolved": "12%"}, "Young's modulus": {"bar": "missed, with an error in a change of 21% (23% among films), against a bar of 11% and 64% for predicting no change", "least_change_taken_as_resolved": "26%"}, "refractive index": {"bar": "missed, with an error in a change of 4.1% among films, against a bar of 3.5% and 19% for predicting no change", "least_change_taken_as_resolved": "7%"}, "dielectric constant κ": {"bar": "missed, with an error in a change of 37% (45% among films), against a bar of 15% and 90% for predicting no change", "least_change_taken_as_resolved": "57%"}, "Tauc gap": {"bar": "missed, with an error in a change of 23%, against a bar of 9% and 39% for predicting no change", "least_change_taken_as_resolved": "26%"}, "mean bond length": {"bar": "missed, with an error in a change of 2.7% among films, against a bar of 2% and 22% for predicting no change", "least_change_taken_as_resolved": "4%"}, "mean coordination number": {"bar": "missed, with an error in a change of 13% (15% among films), against a bar of 10% and 69% for predicting no change", "least_change_taken_as_resolved": "17%"}}}, "caution": "Some of these results are doubtful; see the notes after them.", "atoms_in_the_cell": {"Al": 9, "B": 16, "N": 27, "O": 31, "Si": 17}, "density_g_per_cm3": 2.438, "youngs_modulus_gpa": 102.437, "mean_coordination": 3.643, "mean_bond_length_angstrom": 1.639, "formation_energy_ev_per_atom": -1.876, "static_dielectric_constant": 5.836, "refractive_index": 1.711, "tauc_gap_ev": 5.15, "bulk_modulus_gpa": 60.081, "shear_modulus_gpa": 42.126, "electronic_dielectric_constant": 2.866, "hse06_gap_between_levels_at_gamma_ev": 4.051, "failures": [], "structure_from_the_learned_potential": {"cubic_cell_side_angstrom": 10.683, "positions_angstrom": {"Al": [[4.725, 6.902, 10.103], [8.117, 9.778, 0.818], [1.48, 4.823, 2.818], [7.271, 4.354, 0.523], [9.149, 10.598, 5.389], [1.524, 3.139, 0.552], [5.06, 2.47, 1.42], [5.423, 3.216, 6.681], [6.298, 0.394, 7.17]], "B": [[0.669, 10.074, 3.446], [5.553, 2.888, 9.531], [5.017, 8.056, 3.513], [6.806, 1.228, 5.02], [0.395, 6.319, 8.371], [7.07, 7.492, 2.034], [8.144, 10.541, 9.38], [3.146, 3.554, 4.884], [1.321, 7.917, 3.584], [3.327, 5.05, 6.96], [9.478, 3.043, 6.766], [3.703, 9.241, 0.334], [2.581, 5.386, 8.99], [8.84, 1.537, 7.752], [1.426, 8.904, 1.283], [10.528, 3.008, 2.768]], "N": [[1.632, 8.412, 4.956], [4.72, 6.648, 3.869], [6.173, 4.151, 9.792], [9.371, 4.188, 6.016], [2.61, 6.131, 6.018], [10.511, 4.313, 3.371], [4.903, 10.507, 8.36], [2.952, 4.494, 3.868], [5.542, 1.754, 10.483], [0.751, 8.81, 2.61], [0.19, 7.336, 7.364], [2.709, 9.57, 1.255], [3.872, 1.378, 2.427], [5.873, 1.661, 5.955], [2.431, 4.305, 8.006], [4.136, 9.225, 3.714], [4.302, 6.725, 1.231], [4.786, 2.817, 8.324], [2.06, 0.033, 3.647], [7.916, 0.539, 8.159], [1.179, 2.493, 2.343], [6.664, 4.531, 7.052], [3.722, 5.412, 9.836], [1.696, 6.545, 8.995], [9.251, 2.839, 8.17], [10.395, 6.618, 5.036], [1.86, 4.864, 1.097]], "O": [[7.372, 10.665, 5.346], [7.725, 0.385, 1.887], [9.376, 1.544, 6.378], [3.557, 8.313, 9.986], [6.965, 10.054, 10.046], [6.809, 6.049, 1.917], [1.931, 6.674, 3.328], [7.302, 1.945, 3.968], [6.145, 6.704, 9.153], [8.206, 6.69, 6.803], [8.0, 8.113, 1.329], [9.292, 9.062, 6.111], [9.199, 10.276, 10.174], [4.864, 9.915, 0.479], [6.91, 2.999, 1.717], [10.284, 10.592, 4.032], [2.907, 2.658, 10.288], [2.638, 2.295, 4.799], [9.416, 2.312, 2.42], [1.011, 8.42, 0.076], [2.144, 9.467, 8.415], [6.198, 8.236, 2.819], [4.478, 5.685, 7.498], [3.331, 10.214, 6.23], [0.244, 3.01, 10.131], [8.02, 5.456, 4.529], [10.252, 5.295, 8.673], [3.887, 3.919, 5.997], [4.686, 4.321, 1.744], [2.554, 1.373, 8.005], [8.852, 4.412, 10.646]], "Si": [[3.239, 10.597, 7.824], [3.499, 10.385, 2.551], [9.813, 3.909, 9.456], [2.372, 1.761, 3.285], [9.503, 7.509, 6.314], [5.186, 5.859, 2.348], [2.844, 9.597, 4.859], [1.175, 7.029, 5.968], [9.665, 5.11, 4.571], [3.117, 2.81, 8.657], [3.187, 6.068, 4.412], [7.883, 1.861, 2.47], [7.889, 5.194, 6.192], [3.394, 5.298, 0.76], [5.822, 5.248, 8.418], [5.489, 0.173, 9.935], [1.941, 8.177, 9.4]]}}, "structure_relaxed_by_dft": {"cubic_cell_side_angstrom": 10.638, "positions_angstrom": {"Al": [[4.724, 6.898, 10.064], [8.115, 9.719, 0.821], [1.451, 4.846, 2.792], [7.263, 4.383, 0.584], [9.109, 10.593, 5.37], [1.53, 3.11, 0.553], [5.037, 2.467, 1.402], [5.391, 3.196, 6.657], [6.281, 0.339, 7.104]], "B": [[0.654, 10.054, 3.424], [5.578, 2.869, 9.515], [5.027, 8.014, 3.501], [6.763, 1.211, 5.012], [0.39, 6.282, 8.335], [7.098, 7.429, 2.018], [8.127, 10.499, 9.345], [3.113, 3.538, 4.861], [1.249, 7.882, 3.569], [3.305, 5.04, 6.918], [9.418, 3.062, 6.747], [3.674, 9.189, 0.336], [2.59, 5.365, 8.939], [8.789, 1.547, 7.737], [1.392, 8.878, 1.272], [10.475, 2.99, 2.734]], "N": [[1.61, 8.387, 4.927], [4.715, 6.607, 3.866], [6.193, 4.127, 9.792], [9.311, 4.198, 5.984], [2.568, 6.097, 5.991], [10.437, 4.303, 3.327], [4.896, 10.433, 8.323], [2.911, 4.474, 3.846], [5.554, 1.717, 10.444], [0.711, 8.791, 2.59], [0.151, 7.29, 7.331], [2.676, 9.542, 1.241], [3.871, 1.386, 2.422], [5.805, 1.644, 5.912], [2.418, 4.279, 7.974], [4.149, 9.177, 3.692], [4.307, 6.707, 1.23], [4.782, 2.849, 8.317], [2.06, 0.026, 3.627], [7.873, 0.547, 8.136], [1.173, 2.469, 2.323], [6.624, 4.505, 7.033], [3.739, 5.39, 9.779], [1.701, 6.517, 8.924], [9.197, 2.85, 8.151], [10.317, 6.622, 4.979], [1.852, 4.853, 1.07]], "O": [[7.314, 10.593, 5.386], [7.658, 0.361, 1.881], [9.333, 1.555, 6.352], [3.533, 8.267, 9.935], [6.957, 9.958, 10.008], [6.809, 5.976, 1.875], [1.902, 6.648, 3.307], [7.359, 1.903, 3.993], [6.131, 6.672, 9.115], [8.111, 6.709, 6.73], [8.045, 8.045, 1.33], [9.287, 9.067, 6.101], [9.191, 10.264, 10.143], [4.849, 9.845, 0.504], [6.864, 2.99, 1.744], [10.231, 10.593, 4.012], [2.924, 2.633, 10.264], [2.597, 2.281, 4.795], [9.374, 2.29, 2.364], [0.983, 8.389, 0.058], [2.12, 9.445, 8.376], [6.22, 8.166, 2.802], [4.45, 5.693, 7.45], [3.341, 10.15, 6.194], [0.253, 2.959, 10.084], [7.939, 5.432, 4.482], [10.2, 5.27, 8.67], [3.877, 3.914, 5.961], [4.654, 4.304, 1.749], [2.557, 1.368, 7.958], [8.857, 4.396, 0.046]], "Si": [[3.239, 10.544, 7.781], [3.517, 10.341, 2.521], [9.772, 3.892, 9.454], [2.365, 1.749, 3.269], [9.433, 7.505, 6.279], [5.178, 5.833, 2.346], [2.839, 9.548, 4.819], [1.15, 7.02, 5.937], [9.593, 5.1, 4.528], [3.112, 2.793, 8.63], [3.17, 6.043, 4.394], [7.847, 1.84, 2.46], [7.819, 5.191, 6.156], [3.387, 5.29, 0.745], [5.764, 5.199, 8.414], [5.489, 0.141, 9.9], [1.92, 8.147, 9.346]]}}, "notes_on_the_results": {"known_limit": "Over the 6 cells of amorphous Si₄₂B₃₇Al₂₁ oxynitride with 47% N, 6 of the 92 B atoms have only two neighbours. The learned potential's fast quench often leaves such atoms, so boron's coordination here, and the properties that depend on it, needn't be a real glass's."}, "run_times": ["melt and quench on the learned potential PET-MAD-S 1.6 (with VASP's single points, to correct its pressure), 6 runs (98 to 100 atoms): 7,083 to 8,853 s each on 4 vCPUs (AMD EPYC).", "r²SCAN+rVV10 relaxation in VASP, 6 runs (98 to 100 atoms): 275 to 620 s each on 16 vCPUs (AMD EPYC, Intel Xeon).", "r²SCAN response to a field in VASP, 4 runs (98 to 100 atoms): 802 to 1,336 s each on 16 vCPUs (AMD EPYC).", "r²SCAN+rVV10 force constants in VASP, 4 runs (98 to 100 atoms): 413 to 585 s each on 16 vCPUs (AMD EPYC).", "r²SCAN+rVV10 elastic constants in VASP, 6 runs (98 to 100 atoms): 488 to 1,111 s each on 16 vCPUs (AMD EPYC, Intel Xeon).", "HSE06 levels in VASP, 4 runs (98 to 100 atoms): 80 to 176 s each on 16 vCPUs (AMD EPYC, Intel Xeon).", "r²SCAN optical spectrum in VASP, 4 runs (98 to 100 atoms): 319 to 733 s each on 16 vCPUs (AMD EPYC, Intel Xeon)."]}